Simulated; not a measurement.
{"formula": "Zr6O11", "space_group": "Pmm2", "property": "piezoelectric response", "method": {"name": "r²SCAN, from the Berry phases and stresses of strained cells, the Born charges and the vibrations at Γ, at 0 K", "program": "dft", "known_error": "In our tests of r²SCAN on three crystals like wurtzite, d₃₃ was 2 to 20% from the measured one, and a soft crystal's coefficients, or those whose electrons' and atoms' parts largely cancel, can be much further off."}, "notes": ["The coefficients are the independent ones of one domain, in Voigt's notation, with x along a and y in the plane of a and b. e is for a held strain, and d for a free crystal. Both change sign in the inverted crystal."], "caution": "Some of these results are doubtful; see the notes after them.", "values": {"largest_longitudinal_e_C_per_m2": null, "largest_longitudinal_d_pC_per_N": null, "largest_shear_d_pC_per_N": null, "size_of_hydrostatic_d_pC_per_N": null, "largest_longitudinal_g_mV_m_per_N": null, "largest_thickness_coupling_k2_percent": null, "largest_shear_thickness_coupling_k2_percent": null, "largest_clamped_film_e31f_C_per_m2": null, "largest_harvesting_figure_GPa": null, "e_C_per_m2": null, "d_pC_per_N": null}, "structure": {"cell": {"a": 3.587, "b": 3.604, "c": 15.612}, "sites": [["Zr", "1a", 0, 0, 0], ["Zr", "1a", 0, 0, 0.3313], ["Zr", "1a", 0, 0, 0.6645], ["Zr", "1d", 0.5, 0.5, 0.1665], ["Zr", "1d", 0.5, 0.5, 0.4969], ["Zr", "1d", 0.5, 0.5, 0.8319], ["O", "1b", 0, 0.5, 0.0655], ["O", "1b", 0, 0.5, 0.2337], ["O", "1b", 0, 0.5, 0.3972], ["O", "1b", 0, 0.5, 0.5641], ["O", "1b", 0, 0.5, 0.7311], ["O", "1b", 0, 0.5, 0.8984], ["O", "1c", 0.5, 0, 0.1046], ["O", "1c", 0.5, 0, 0.4311], ["O", "1c", 0.5, 0, 0.5989], ["O", "1c", 0.5, 0, 0.7669], ["O", "1c", 0.5, 0, 0.9351]], "relaxed_in": "r²SCAN", "starting_structure": "a calculated one from the Alexandria database"}, "ground_state": {"method": "r²SCAN", "program": "dft", "energy_above_hull_meV_per_atom": 82, "magnetic_order": "none"}, "notes_on_the_results": {"notes": ["The numbers that follow are only as calculated, and are too unsure to count as results. A small error in the forces would change the coefficients e by more than a quarter, mostly through the vibration at 21 cm⁻¹. That vibration's kinetic energy is 83% Zr and 17% O.", "Piezoelectric stress coefficients, with x along a and y in the plane of a and b: e₁₅ = −1.48, e₂₄ = 1.56, e₃₁ = 0.31, e₃₂ = 0.00 and e₃₃ = 0.00 C/m². Strain coefficients, for a free crystal, as calculated but too unsure to count: d₁₅ = −56.3, d₂₄ = 200, d₃₁ = 1.4, d₃₂ = −0.7 and d₃₃ = −0.2 pC/N.", "Elastic constants, with the atoms free and no field: C₁₁ = 345, C₁₂ = 205, C₁₃ = 71.6, C₂₂ = 372, C₂₃ = 68.2, C₃₃ = 280, C₄₄ = 7.8, C₅₅ = 26.3 and C₆₆ = 153 GPa.", "The longitudinal e is largest in size along (x, y, z) = (0.00, 0.82, 0.58), at +1.20 C/m². Of that, +0.06 comes from the electrons with the atoms held, and +1.14 from the atoms' shifts, to which the vibration at 105 cm⁻¹ (50% Zr and 50% O, by kinetic energy) gives +1.22.", "The coupling k² of a plate's longitudinal thickness vibration is too unsure to count as a result, since a strain or a vibration is so soft that a small error in its stiffness would change it by more than a quarter. A shear thickness vibration's k² is too unsure to count as a result, since a small error in the forces would change it by more than a quarter.", "A clamped film's transverse coefficient e₃₁,f is too unsure to count as a result, since a small error in the forces would change it by more than a quarter.", "The strain coefficients d are too unsure to count one by one, since together they would change by more than a quarter with C₁₁, C₂₂, … C₆₆ each 1 GPa stiffer and the vibrations stiffer by their likely error. Most of that change comes from the vibrations, the lowest of which is at 21 cm⁻¹. So stiffened, the largest longitudinal d would be 23.7 pC/N, a plate's largest voltage coefficient g would be 46.4 mV m/N and the largest shear coefficient would be 62.4 pC/N. The hydrostatic coefficient, which is the polarisation that an equal pressure on all sides gives, is less sensitive, and is 0.5 pC/N in size. For a field along the polar axis, in whichever sense gives the larger result, the least of the three principal strain coefficients is −0.7 pC/N. That is no further from zero than its error of 0.8 pC/N, so its sign isn't settled.", "Those oversensitive figures came out as follows: the longitudinal k² 1.2%, the shear k² 27.1%, e₃₁,f 4.66 C/m², e₃₁,f²/ε 22.9 GPa, the largest longitudinal d 76.8 pC/N, a plate's largest g 111.7 mV m/N and the largest shear coefficient 200.2 pC/N.", "The remaining notes are on the crystal's structure and ground state.", "Learned potentials relaxed some other structures of this formula and put them higher, and DFT didn't calculate them, so one may still be lower.", "At its size, the gap in r²SCAN is typically 20 to 40% too narrow, by our tests, and can be under half the real one."]}, "run_times": {"this_property": ["r²SCAN DFPT Γ-point phonons, permittivity and Born charges with their ground state (17 atoms, 140 k-points, further k-points of its own for the field's response): 8 s on one H100 GPU.", "r²SCAN DFPT Γ-point phonons with their ground state (17 atoms, 504 k-points): 2.5 min on 16 vCPUs (AMD EPYC).", "r²SCAN single point with Berry-phase polarisation, 7 runs (17 atoms, 243 k-points): 74 s to 3.9 min each on 4 vCPUs, summing to 17 min.", "Together these used 1.8 vCPU-hours and 8 s of an H100."]}}